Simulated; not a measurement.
{"formula": "Ba2PtZrO6", "space_group": "Fm-3m", "property": "doping limits", "method": {"name": "r²SCAN supercells of the charged native defects, at one k-point, corrected for their size, and set against HSE06's band edges", "program": "VASP 6.6.1, with our DFT code for the band edges and the permittivity, and pydefect 0.10.1 for the correction", "known_error": "Where two crystals' limits differed by 0.75 eV or more, the one with the lower value had reached the higher measured carrier density in 26 of 26 p-type pairs, mostly against three oxides, and 36 of 47 n-type ones, and in wide gaps the limits can be too hopeful by 0.7 eV or more."}, "notes": ["A limit is the Fermi level at which the first of these native defects costs nothing, and says nothing of whether a dopant dissolves or is shallow.", "The remaining notes are on the crystal's structure and ground state.", "In our tests on compounds of Rh, Ir, Pd, Pt or Au with oxygen or a halogen, the gap in r²SCAN was typically 30 to 50% narrower than HSE06's, which may itself be too wide.", "With spin–orbit coupling a gap in r²SCAN is usually too narrow, so it needn't be nearer the real one than the gap without."], "caution": "Some of these results are doubtful; see the notes after them.", "values": {"host_band_gap_eV": 3.31, "p_type_limit_above_valence_band_eV": -0.33, "n_type_limit_below_conduction_band_eV": 1.02, "growth_for_these_limits": "the best for each doping", "are_only_lower_bounds": true}, "structure": {"cell": {"a": 8.211}, "sites": [["Ba", "8c", 0.25, 0.25, 0.25], ["Pt", "4a", 0, 0, 0], ["Zr", "4b", 0.5, 0.5, 0.5], ["O", "24e", 0.2464, 0, 0]], "relaxed_in": "r²SCAN", "starting_structure": "a calculated one from the Alexandria database"}, "ground_state": {"method": "r²SCAN", "program": "our DFT code", "energy_above_hull_meV_per_atom": 0, "magnetic_order": "none"}, "notes_on_the_results": {"notes": ["The limits are from vacancies of Ba, Pt, Zr and O; interstitial Ba, Pt, Zr and O; the antisites O on Ba, O on Zr, O on Pt, Ba on O, Zr on O, Zr on Ba, Pt on O, Pt on Ba, Ba on Zr, Ba on Pt and Pt on Zr. Net charges are in brackets, with any spin. With its electrons paired, each is taken at its usual charges, or, if it has none, at growing charges of both signs, up to one that is too great for it, and beyond 4 only as far as its ions' full charges lead. Unpaired electrons are tried where one of those states has a level for them. A listed state needn't be the defect's stable one anywhere in the gap, and at a high charge may include carriers that the host traps beside it. The supercell has 60 atoms, and its images lie 10.1 Å apart. There, at one mean-value k-point, away from Γ, VASP relaxed 93 defect structures with PBEsol, and then, with r²SCAN, each defect's best at each charge that it held. A relaxation stops, often at its first step in the second functional, once it is predicted to gain under 4 meV more in the first or 8 meV in the second, and that gain is counted. One that runs out of steps may have up to 50 meV left. The size correction (after Kumagai and Oba) uses a static permittivity of 19.7.", "Aligned by the mean electrostatic potential, HSE06's valence-band top lies 0.90 eV below r²SCAN's, and its conduction-band bottom 0.47 eV above r²SCAN's, whose gap is 1.95 eV with the supercell's settings. These values leave out spin–orbit coupling, which narrows the ground state's gap by 0.12 eV. In compounds of Pt, HSE06's gap may err either way, and the limits with it, which we haven't checked. The chemical potentials are bounded by the crystal's competing phases, calculated in our DFT code with r²SCAN at 0 K, and by O₂ at 1000 K and 1 bar, with free energies from CODATA and the NIST-JANAF tables. Any lower form of its own formula is ignored.", "p-type limit: −0.33 eV, counted from the valence-band top into the gap, and so inside the band. Only with the Fermi level there would the O vacancy (2+) cost nothing. In a gap this wide, the error in that edge leaves it open whether p-type doping is hindered. This is in the growth that favours p-type doping most, with chemical potentials, counted from the elements at 0 K, of −4.62 eV for Ba, −0.96 eV for Pt, −10.06 eV for Zr and −1.10 eV for O, in equilibrium with O₂ gas at 1000 K and 1 bar, solid BaZrO₃ from the Materials Project and solid Ba₅Pt₂O₉ from the Materials Project.", "In that growth, with the Fermi level at the valence-band top, the formation energies, in the order in which the donors would pin it, are 0.65 eV for the O vacancy (2+), 1.10 eV for the O vacancy (+, spin 1/2), 2.96 eV for Zr on Ba (2+), 6.21 eV for interstitial Pt (4+), 3.14 eV for interstitial Pt (2+), 6.40 eV for interstitial Zr (4+), 7.43 eV for Ba on O (4+), 3.75 eV for Pt on Ba (2+), 6.47 eV for interstitial Pt (3+, spin 1/2), 9.05 eV for Zr on O (4+), 8.01 eV for Ba on O (3+, spin 1/2), 8.17 eV for interstitial Zr (3+, spin 1/2), 10.23 eV for Zr on O (3+, spin 1/2), 7.61 eV for interstitial Ba (2+), 4.29 eV for Pt on Ba (+, spin 1/2), 9.82 eV for Ba on O (2+), 5.28 eV for Zr on Ba (+, spin 1/2), 12.01 eV for Zr on O (2+), 6.37 eV for Pt on O (+, spin 1/2), 12.30 eV for Ba on O (+, spin 1/2) and 14.14 eV for Zr on O (+, spin 1/2). Where a defect costs more at a greater charge, by these energies it never takes that charge with the Fermi level in the gap. Around the O vacancy (2+), its nearest Pt (at first 2.02 Å away) moves about 0.05 Å outwards, and its nearest Zr (at first 2.08 Å away) moves about 0.2 Å outwards.", "n-type limit: 1.02 eV, counted from the conduction-band bottom into the gap. With the Fermi level there, the Ba vacancy (2−) and the Zr vacancy (4−) cost nothing. This is in the growth that favours n-type doping most, with chemical potentials, counted from the elements at 0 K, of −5.58 eV for Ba, 0.00 eV for Pt, −9.10 eV for Zr and −1.10 eV for O, in equilibrium with elemental Pt and solid BaZrO₃ from the Materials Project.", "In that growth, with the Fermi level at the conduction-band bottom, the formation energies, in the order in which the acceptors would pin it, are −2.04 eV for the Ba vacancy (2−), −4.08 eV for the Zr vacancy (4−), −2.17 eV for the Pt vacancy (4−), −1.41 eV for the Zr vacancy (3−, spin 1/2), −0.98 eV for O on Zr (4−), −0.69 eV for Pt on Zr (3−, spin 1/2), −0.74 eV for O on Ba (4−), −0.19 eV for O on Ba (3−, spin 1/2), −0.08 eV for Pt on Zr (2−, spin 1), −0.12 eV for O on Zr (5−, spin 1/2), 0.12 eV for O on Zr (3−, spin 1/2), 0.34 eV for O on Zr (6−), 0.35 eV for O on Pt (4−), 0.58 eV for O on Ba (2−), 1.33 eV for Ba on Zr (2−), 1.53 eV for interstitial O (2−), 2.16 eV for O on Zr (2−), 1.17 eV for Pt on Zr (−, spin 1/2), 3.94 eV for Ba on Pt (2−), 4.16 eV for O on Pt (2−), 2.19 eV for interstitial O (−, spin 1/2), 11.07 eV for Ba on O (4−), 10.74 eV for Ba on O (3−, spin 1/2), 4.37 eV for Ba on Zr (−, spin 1/2), 10.94 eV for Ba on O (2−), 5.84 eV for O on Zr (−, spin 3/2), 5.94 eV for Pt on O (−, spin 1/2), 5.99 eV for O on Pt (−, spin 1/2), 13.11 eV for Zr on O (2−), 11.46 eV for Ba on O (−, spin 1/2) and 13.53 eV for Zr on O (−, spin 1/2). Where a defect costs more at a greater charge, by these energies it never takes that charge with the Fermi level in the gap. Around the Ba vacancy (2−), its 12 nearest O (at first 2.90 Å away) move about 0.1 Å outwards.", "O on Ba (2+), O on Ba (+), O on Zr (2+), O on Zr (+), O on Pt (2+), O on Pt (+), Zr on O (6+), Zr on O (5+) and Pt on O (2+) are left out, since each doesn't hold that charge here, and takes electrons from the valence band or from distant atoms. O on Pt (6−), O on Pt (5−), Zr on O (4−), Zr on O (3−) and Pt on O (2−) are left out, since each doesn't hold that charge here, and gives electrons to the conduction band or to distant atoms. Whether a defect holds a charge was tested only in PBEsol or r²SCAN, so a state that is left out might be held with the Fermi level between r²SCAN's band edge and HSE06's. The p-type limit lies beyond r²SCAN's own band edge, so such a state could pin the Fermi level sooner. One of the runs for O on Ba (4−) gave no usable energy, so a cheaper form may have been missed. A hole or an electron in a wide orbital that is made of a band's own states is taken to move with that band's edge from r²SCAN to HSE06. The formation energies above include that change, which is 0.90 eV for the Zr vacancy (3−, spin 1/2), 1.79 eV for O on Zr (−, spin 3/2) and 0.90 eV for Ba on Zr (−, spin 1/2).", "A self-trapped hole in the perfect crystal, which isn't counted here, costs nothing with the Fermi level perhaps 0.27 eV above the valence-band top, so by this method it pins the Fermi level there first."]}, "run_times": {"this_property": ["Our DFT code, HSE06 single point (10 atoms, 4×4×4 k-mesh): 10 s on 16 vCPUs (AMD EPYC).", "Our DFT code, r²SCAN single point with band energies (10 atoms, 5×5×5 k-mesh, bands at 4 k-points): 10 s on 4 vCPUs (Intel Xeon).", "Our DFT code, r²SCAN DFPT Γ-point phonons, permittivity and Born charges with their ground state (10 atoms, 5×5×5 k-mesh, further k-points of its own for the field's response): 25 s on 16 vCPUs (AMD EPYC).", "pydefect, finite-size charge corrections, 147 runs: 1 to 4 s each on 4 vCPUs, summing to 5.9 min.", "Its runs, timed or not, include those on the perfect crystal, and any on an element, but not those behind its hull of competing phases."]}}